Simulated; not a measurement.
{"formula": "Rh5Pd", "space_group": "P4/mmm", "property": "optical response and colour of a metal", "method": {"name": "r²SCAN", "program": "dft", "known_error": "In our tests on 21 metals, its reflectance near 633 nm missed the measured one by 4 percentage points in the median, but by 19 to 28 in copper, TiN and AuAl₂, and in an earlier test by 38 in VN."}, "notes": ["The spectrum is that of independent particles, without local fields or spin–orbit coupling. The free electrons' damping isn't calculated, but taken as 0.1 eV. The transitions between bands are smeared by 0.1 eV, and their lifetimes, which would smooth peaks and dips, are left out.", "A reflectance is a flat surface's at normal incidence, and the colour is that of its mirror reflection in daylight. They and ε are means over polarisations. The film is free-standing and has that mean ε, and the sunlight is AM1.5G. The sphere is far smaller than the wavelength, and a value for a range is a mean over photon energy. The dip is the lowest clear local minimum from 390 to 750 nm, and its place is only rough.", "The lowest plasmon is taken as the first energy at which ε₁ rises through zero with an ε₂ under 2, or under 5 if that zero is sharp. The strongest peak of energy loss can lie far higher. Over 8 eV ε₁ often grazes zero, so the plasmon can be many eV wide, and another zero could have counted. Its energy hasn't been tested against measurement."], "structure": {"cell": {"a": 2.697, "c": 11.477}, "sites": [["Rh", "1a", 0, 0, 0], ["Rh", "2g", 0, 0, 0.3272], ["Rh", "2h", 0.5, 0.5, 0.1657], ["Pd", "1d", 0.5, 0.5, 0.5]], "relaxed_in": "r²SCAN", "starting_structure": "a calculated one from the Alexandria database"}, "values": {"unscreened_plasma_energy_of_free_electrons_eV": 7.77, "least_unscreened_plasma_energy_over_polarisations_eV": 7.19, "polarisation_of_plasmon_and_onset": "across c", "lowest_plasmon_eV": 8.79, "interband_onset_eV": null, "reflectance_percent": {"450 nm": 77, "550 nm": 81, "633 nm": 83, "650 nm": 83}, "permittivity_at_633_nm": {"ε1": -37, "ε2": 29}, "dip_in_reflectance": {"wavelength_nm": 400, "reflectance_percent": 75}, "interband_ε2": {"0.5 eV": 195, "0.75 eV": 89, "1 eV": 64, "1.25 eV": 52, "1.5 eV": 42, "2 eV": 26, "3 eV": 15, "5 eV": 3.8}, "plasmonic_quality_−ε1/ε2_at_633_nm": 1.3, "colour_CIELAB": {"L*": 92, "a*": 1, "b*": 3, "C*": 3}, "sunlight_absorbed_by_an_opaque_piece_percent": 16, "daylight_through_a_10_nm_film_percent": 11, "width_of_hyperbolic_range_eV": 0.0, "absorption_of_a_small_sphere_in_water_um2_per_um3": {"400 to 700 nm": 6.7, "700 to 1350 nm": 1.4}, "mean_interband_ε2_from_800_to_2500_nm": 76}, "ground_state": {"method": "r²SCAN", "program": "dft", "energy_above_hull_meV_per_atom": 37, "magnetic_order": "none"}, "notes_on_the_results": {"notes": ["The free electrons' plasma energy is 7.77 eV (8.1 across c and 7.2 along c). The plasmon is given for light polarised across c, where the crystal conducts best. With the transitions between bands, the lowest plasmon lies at 8.79 eV, where that polarisation's ε₁ rises through zero and ε₂, with the free electrons' part, is 1.2.", "For light polarised across c, the ε₂ of the transitions between bands is already over 1 at 0.3 eV, the lowest energy that is looked at, so no onset is given. A clear window, in which it stays under 1 just above the plasmon, is looked for only where the plasmon lies under 5 eV.", "The absorption of a small sphere of it in water has no strong, clear peak between 0.5 and 5 eV, but rises to 94 μm² per μm³ by 5 eV. The sphere's plasmon needs ε₁ near −3.5 and a small ε₂."]}, "run_times": {"this_property": ["r²SCAN single point with independent-particle optics (6 atoms, 768 k-points, 192-point k-mesh for the optics, 113 bands, k·p interpolation between the k-points): 1.8 min on 4 vCPUs (AMD EPYC)."]}}